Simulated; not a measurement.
{"film": "amorphous In–Ga oxide (In:Ga = 1:1)", "defect": "one H in an oxygen vacancy", "method": "Plane-wave PAW DFT in VASP 6.6.1, with the potentials In_d, Ga_d_GW, Zn, O and H, at 450 eV, in a periodic amorphous cell of about 72 metal atoms, made self-consistent at the one k-point (¼, ¼, ¼). Each run begins with a rough one in PBEsol, which in a charged cell gives a BRMIX warning, as it starts from neutral atoms. Every run is a single point at a structure that r²SCAN relaxed in our DFT code, in a cell that a learned potential had quenched. A defect's structure is a minimum from a search about one site. It needn't be the lowest there, nor its charge the stable one. The cell has one defect for about 100 O, and a uniform background cancels any charge. Its O are matched to the perfect film's by the least movement, which also names any vacant site, and a distance from the defect is from the nearest of that site and its H. r²SCAN and LAK are meta-GGAs, and HSE06 is a screened hybrid. A shift is a core electron's binding energy, as XPS sees it, less its element's mean in the perfect cell. An initial-state shift has no hole, and is that of the depth of r²SCAN's 1s level, for the metals too. A shift with the hole comes from the cost in total energy of taking an electron from one atom's O 1s, In 3d, Ga 2p or Zn 2p shell and out of the cell, while the valence electrons relax, without spin, and the atoms and the other core electrons are held. That cost less the 1s level's depth is set against its mean over eight O, or two atoms of that metal, drawn at random from the perfect cell, and the difference is added to the initial-state shift. A defect's cell is aligned with the perfect one on the levels of the half of the atoms that lie furthest from the defect. The atoms described are any hydroxyl's O, the nearest metal to any H on metal and, where electrons are trapped, the nearby metal or pair of metals whose spheres gain most s electrons in r²SCAN. Beside an H, those must also match the metals that hold the electrons in our DFT code. If that leaves no O or no metal, the most changed one is added, which is that within 4 Å whose 1s level the defect moves most, up or down. In, Ga and Zn count as bonded to O within 2.65, 2.35 and 2.5 Å, and to H within 2.45, 2.2 and 2.25, and H to O within 1.3.", "film's_making": "The film is modelled by 8 cubic, periodic and stoichiometric cells of 180 atoms, with no surface and no hydrogen of their own. A learned potential cooled each from a melt, at 10 K/ps from 1,900 to 700 K, at no pressure. r²SCAN relaxed the cells to zero pressure, though a cube keeps a shear stress of about 1 GPa, and aged them: it put a vacancy (neutral, and +2) or a proton at each O, or a hydride beside each metal atom, relaxed, undid that and relaxed again, and kept any form that was over 0.04 eV lower with no O–O or metal–metal bond. A wider search can still find lower ones. A sputtered or ALD film isn't made so, and its structure may differ.", "known_errors": "An initial-state shift can have the wrong sign beside a defect: in our first 450 or so defects, r²SCAN's hole added 0.4 to 1.0 eV at a hydroxyl, and took 0.3 to 1.0 eV from a metal with trapped electrons, 0.2 ± 0.1 from a hydride's metal and 0.1 ± 0.2 from an O beside a vacancy. Beside a charged defect that was alone, with no free carriers, the shifts would be roughly 0.2 eV higher for each positive charge and lower for each negative one, which can be 100% of them, and that isn't added. The few drawn atoms leave the zero of the shifts with a hole unsure by about 0.04 eV, or 8% of a shift of 0.5 eV. In five defects' cells, a cutoff of 600 eV or four k-points moved r²SCAN's shifts by at most 0.01 eV, or 2% of their mean size. Between gases, such shifts were within about 5% of those of PySCF with all electrons, though each metal had only two or three gases. No larger cell was tried, and no second code has repeated a film.", "lab_check": "Against hydroxyls' measured O 1s shifts in eight crystalline hydroxides and oxyhydroxides, r²SCAN's were 14% (0.16 eV) off on average, mostly too small, which passes our bar of 25%. LAK's and HSE06's were 12% off. In amorphous InGaZnO₄, ZnGa₂O₄ and ZnAl₂O₄, seven separations of O 1s from a metal's line, less the same in that metal's own oxide, were 92% (0.23 eV) off in r²SCAN, which misses that bar, though the sources themselves scatter by 0.1 to 0.3 eV. The shifts of metal–metal bonds in GaSe and InSe had the right sign and were 33% too small, but are too few for a test. No shift at a vacancy or a hydride was checked.", "series": "XPS shifts: single H atoms in oxygen vacancies in amorphous In–Ga oxide (In:Ga = 1:1)", "cell": {"name": "cell 2, site 102", "atoms_with_no_defect": "In36 Ga36 O108", "side_Å": 13.21, "film's_density_g/cm³": 6.02}, "charge": "−1", "hydrogen_is": "H on metal", "metals_about_the_vacant_site_in_the_perfect_film": "In3Ga", "atoms_within_4_Å_of_the_defect_or_described_below,_by_their_numbers_in_this_cell,_xyz_in_Å": "the vacant site: 2.87 0.85 1.22; H 179: 0.00 0.00 0.00; Ga 38: -1.34 -0.30 -0.79; Ga 64: 4.42 0.87 0.56; In 22: 2.71 -0.81 1.94; In 25: 0.57 1.75 0.82; O 151: 0.92 0.22 2.17; O 97: -0.42 0.58 -2.44; O 92: 1.84 1.94 -0.84; O 110: -1.19 -2.09 -1.07; O 82: -2.49 -0.35 0.83; Ga 53: 1.42 0.68 -2.13; O 171: 1.83 -1.13 -1.62; In 33: -1.20 -0.39 2.50; O 127: -0.98 2.65 -0.57; O 121: -1.17 1.80 2.11; O 84: 5.68 1.86 1.69; In 28: 0.31 -3.03 0.08; O 167: -2.72 0.79 -1.42; O 129: 5.00 1.56 -1.10; O 102: 5.61 -0.58 0.13; O 124: 1.33 3.75 0.91; O 157: -0.69 -2.56 2.01; O 137: 5.00 -0.20 3.73; O 122: 2.16 -2.59 0.79; O 174: 4.30 -2.26 2.01; Ga 41: 5.50 1.55 3.51; In 15: -2.88 2.04 0.42; O 86: 4.22 2.76 4.00; O 83: 2.17 -1.65 3.90; Ga 62: 2.25 3.92 -0.82; Ga 67: -1.80 2.25 -2.39; In 19: 3.91 -1.24 -2.00", "about_this_form": ["A wider search in r²SCAN has since found a lower form at this site and charge.", "The perfect film here is a lower form of the cell, to which the search for this defect led, though the drawn atoms are the first form's.", "Its H is bonded as at charge +1, and metals nearby trap the two further electrons. Except in Ga-rich films with no In, such forms nearly always lie over their site's form at +1 in HSE06, even with the Fermi level at the conduction edge."], "atoms": [{"line": "O 1s of atom 102", "is": "the most changed O within 4 Å", "neighbours_(and_how_many_O_each_metal_has)": "Ga at 1.93 Å (3 O), Ga at 1.93 Å (6 O), In at 2.19 Å (6 O)", "from_the_defect_Å": 3.29, "in_the_perfect_film": "Ga at 1.87 Å (4 O), Ga at 1.98 Å (6 O), In at 2.21 Å (6 O)", "moved_from_there_Å": 0.26, "initial-state_shift_in_r²SCAN_eV": -0.46, "of_which_the_change_from_the_perfect_film_eV": -0.45, "shift_with_the_hole_eV": {"r²SCAN": -0.65, "LAK": -0.67, "HSE06": -0.69}}, {"line": "Ga 2p of atom 38", "is": "the nearest metal to an H on metal", "neighbours": "O at 1.81, 1.87, 1.99 and 2.08 Å; H at 1.59 Å; nearest metal Ga at 3.04 Å", "from_the_defect_Å": 1.58, "in_the_perfect_film": "O at 1.82, 1.88, 1.90, 2.00 and 2.08 Å; nearest metal Ga at 2.99 Å", "moved_from_there_Å": 0.03, "initial-state_shift_in_r²SCAN_eV": 0.05, "of_which_the_change_from_the_perfect_film_eV": 0.25, "shift_with_the_hole_eV": {"r²SCAN": -0.16, "LAK": -0.16, "HSE06": -0.17}}, {"line": "Ga 2p of atom 64", "is": "a metal with a share of the trapped electrons", "neighbours": "O at 1.89, 1.93 and 1.96 Å; nearest metal In at 2.77 Å", "from_the_defect_Å": 1.69, "in_the_perfect_film": "O at 1.82, 1.82, 1.87 and 1.88 Å; nearest metal Ga at 2.84 Å", "moved_from_there_Å": 0.33, "s_electrons_gained_in_r²SCAN": 0.13, "initial-state_shift_in_r²SCAN_eV": 0.06, "of_which_the_change_from_the_perfect_film_eV": -0.24, "shift_with_the_hole_eV": {"r²SCAN": -0.47, "LAK": -0.48, "HSE06": -0.48}}], "other_atoms_within_4_Å": {"columns": "the atom (and its neighbours), its distance from the defect in Å, its initial-state shift in r²SCAN, and the change in that from the perfect film, in eV", "rows": ["In 22 (4 O) 1.82 -0.23 -0.45", "In 25 (5 O and 1 H, was 6 O) 2.02 -0.19 0.24", "O 151 (In3, was In3Ga) 2.26 -0.58 -0.15", "O 97 (InGa3) 2.54 0.36 0.14", "O 92 (InGa2) 2.55 -0.13 0.28", "O 110 (In2Ga) 2.63 0.09 0.31", "O 82 (In3Ga) 2.65 -0.01 -0.06", "Ga 53 (4 O, was 5 O) 2.65 0.24 0.28", "O 171 (InGa2) 2.69 0.26 0.26", "In 33 (6 O) 2.80 -0.02 0.19", "O 127 (In3Ga) 2.88 -0.32 -0.13", "O 121 (In4, was In3) 3.02 -0.20 0.31", "O 84 (Ga3) 3.03 0.43 -0.42", "In 28 (5 O, was 6 O) 3.05 -0.11 0.18", "O 167 (In2Ga2) 3.17 0.14 0.32", "O 129 (Ga3) 3.24 -0.19 -0.24", "O 124 (In2Ga2) 3.29 0.47 0.05", "O 157 (In3Ga) 3.33 0.59 0.11", "O 137 (InGa2) 3.46 -0.18 -0.17", "O 122 (In2Ga) 3.46 -0.44 -0.28", "O 174 (In3Ga) 3.51 -0.04 -0.19", "Ga 41 (4 O) 3.56 -0.13 -0.19", "In 15 (7 O, was 6 O) 3.56 0.46 0.02", "O 86 (In2Ga) 3.64 0.04 0.03", "O 83 (In2Ga) 3.73 -0.18 -0.41", "Ga 62 (5 O) 3.74 -0.13 0.14", "Ga 67 (6 O) 3.74 0.31 0.03", "In 19 (5 O) 3.98 0.42 0.02"]}, "initial-state_shifts_in_r²SCAN_of_the_cell's_107_O": {"mean_change_from_the_perfect_film_of_the_19_within_4_Å_eV": -0.04, "greatest_eV": {"here": 0.98, "at_the_same_sites_in_the_perfect_film": 0.88}, "number_over_+0.8_eV": {"here": 3, "at_the_same_sites_in_the_perfect_film": 3}}, "rough_addition_to_the_shifts_beside_the_defect_if_it_were_alone,_with_no_background_or_free_carriers,_as_a_point_charge_in_the_film's_calculated_static_permittivity_eV": -0.2, "mean_seconds_for_one_hole_on_16_vCPUs,_with_the_last_two_starting_from_r²SCAN's_orbitals": {"the start in PBEsol": 298, "r²SCAN": 414, "LAK": 556, "HSE06": 3147}, "run_times": ["r²SCAN ground state, with core levels and field gradients, in VASP, 2 runs (180 atoms): 467 to 583 s each on 16 vCPUs (Intel Xeon).", "single points with a core hole in r²SCAN, then LAK, then HSE06, in VASP, 3 runs (180 atoms): 3,578 to 5,580 s each on 16 vCPUs (AMD EPYC, Intel Xeon).", "LAK ground state, with core levels and field gradients, in VASP (180 atoms): 718 s on 16 vCPUs (Intel Xeon).", "HSE06 ground state, with core levels and field gradients, in VASP (180 atoms): 3,480 s on 16 vCPUs (Intel Xeon)."]}